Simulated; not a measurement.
{"formula": "TiMn12", "space_group": "P-4m2", "property": "Bader charges", "method": {"name": "r²SCAN, with Bader's analysis of the density", "program": "our DFT code", "known_error": "In our tests on over 100 crystals, our DFT code's and VASP's mean charges of an element differed by 0.01 e in the median, and by about 0.3 e at most, in perchlorates, where our DFT code's match a calculation with all the electrons."}, "notes": ["Sites are numbered by element in the order of the structure's list, and are given only where an element's atoms differ by 0.05 e or more.", "A Bader charge is not an oxidation state: in a salt it's usually smaller, and in an alloy it also counts how the atoms share the space.", "Our own script averages the atoms' charges, and gives any maximum of the density on a bond between two like atoms of a non-metal or metalloid to those atoms.", "Electrons between the atoms, as in an electride, count as an atom's unless the density has a maximum there.", "The remaining notes are on the crystal's structure and ground state.", "r²SCAN can give a metal moments that are too large, or that the real one lacks, and can choose the wrong order.", "r²SCAN's large moments on Mn made several metals' volumes over 5% too large in our tests."], "values": {"mean_charges_e": {"Ti": 1.2, "Mn": -0.1}, "charges_of_unlike_sites_e": {"Mn1": -0.22, "Mn2": -0.23, "Mn3": 0.1, "Mn4": -0.19, "Mn5": -0.1, "Mn6": 0.05}, "mean_basin_volumes_Å3": {"Ti": 13.6, "Mn": 15.0}}, "structure": {"cell": {"a": 8.853, "c": 4.954}, "sites": [["Ti", "2g", 0, 0.5, 0.2426], ["Mn", "4h", 0.2464, 0.2464, 0], ["Mn", "4i", 0.2517, 0.2517, 0.5], ["Mn", "4j", 0.1511, 0, 0.715], ["Mn", "4j", 0.2952, 0, 0.2162], ["Mn", "4k", 0.2199, 0.5, 0.7229], ["Mn", "4k", 0.3468, 0.5, 0.217]], "relaxed_in": "r²SCAN", "starting_structure": "a calculated one from the Open Quantum Materials Database"}, "ground_state": {"method": "r²SCAN", "program": "our DFT code", "energy_above_hull_meV_per_atom": 99, "magnetic_order": "ferrimagnetic"}, "notes_on_the_results": {"notes": ["The remaining notes are on the crystal's structure and ground state.", "The crystal's relaxation began in space group I4/mmm with 13 atoms in the primitive cell, and didn't keep that symmetry."]}, "run_times": {"this_property": ["Our DFT code, r²SCAN single point with Bader charges (26 atoms, 250 k-points, spin-polarised): 2.9 min on 16 vCPUs (AMD EPYC)."]}}